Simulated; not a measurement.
{"formula": "CsH2ClF8", "space_group": "P-1", "property": "relaxed structure and formation energy", "method": {"name": "r²SCAN", "program": "dft", "known_error": "On oxides and halides in our tests, it missed measured formation enthalpies by 0.07 eV per atom and volumes by 1% on average. Its competing phases and elements may have used any of our builds. Put on one zero, their energies agreed within 0.13 meV per atom in nine of ten, but about one magnetic run in fifty ended in another state."}, "notes": ["The hull is built from a list of measured and predicted phases of these elements, in the same method. Most of those were relaxed by a learned potential and then loosely by DFT, which in a few left the potential's cell as it was.", "A label such as F1 counts that element's sites, in the structure's order.", "The formation energy is relative to bcc Cs, H₂ molecules, Cl₂ molecules and F₂ molecules.", "Our list of phases has no other structure of this formula, so none was compared.", "The gap of a halide in r²SCAN is typically 25 to 35% too narrow, by our tests."], "caution": "Some of these results are doubtful; see the notes after them.", "structure": {"cell": {"a": 5.27, "b": 5.391, "c": 6.892, "alpha": 80.43, "beta": 82.34, "gamma": 84.63}, "sites": [["Cs", "1a", 0, 0, 0], ["H", "2i", 0.3914, 0.1839, 0.3072], ["Cl", "1g", 0, 0.5, 0.5], ["F", "2i", 0.0727, 0.5545, 0.7349], ["F", "2i", 0.2585, 0.6748, 0.3779], ["F", "2i", 0.2139, 0.2093, 0.521], ["F", "2i", 0.4621, 0.165, 0.1769]], "relaxed_in": "r²SCAN", "before_relaxation": {"source": "a calculated one from the Alexandria database", "space_group": "P-1", "cell": {"a": 4.898, "b": 5.118, "c": 7.969, "alpha": 74.58, "beta": 80.32, "gamma": 82.42}, "sites": [["Cs", "1a", 0, 0, 0], ["H", "2i", 0.3823, 0.2215, 0.2788], ["Cl", "1g", 0, 0.5, 0.5], ["F", "2i", 0.1428, 0.5345, 0.687], ["F", "2i", 0.2305, 0.7295, 0.3536], ["F", "2i", 0.2635, 0.2097, 0.4793], ["F", "2i", 0.4379, 0.2344, 0.1546]]}}, "values": {"formation_energy_eV_per_atom": -1.388, "energy_above_hull_meV_per_atom": 46, "cohesive_energy_eV_per_atom": 2.53, "band_gap_eV": 3.09, "gap_is_direct": true, "least_direct_gap_eV": 3.09, "density_g_per_cm3": 2.8, "volume_Å3_per_atom": 15.9, "magnetic_order": "none", "dimensions_of_bonding": 3, "is_polar": false, "nearest_neighbours_Å": {"H–F": 0.94, "Cl–F": 1.77, "Cs–F": 3.05}, "neighbours": {"Cs": "12 F at 3.05 to 3.38 Å [distorted CsF₁₂ cuboctahedron]", "H": "1 F at 0.94 Å, facing 1 F at 1.66 Å (F–H···F 169°)", "Cl": "6 F (2 at 1.77, 2 at 1.79 and 2 at 1.84 Å)", "F1": "1 Cl at 1.79 Å and 2 Cs at 3.22 and 3.26 Å", "F2": "1 Cl at 1.77 Å and 1 Cs at 3.27 Å", "F3": "1 H at 1.66 Å (bonded to another atom), 1 Cl at 1.84 Å and 1 Cs at 3.38 Å", "F4": "1 H at 0.94 Å and 2 Cs at 3.05 and 3.12 Å (Cs–F–Cs 117°)"}, "lowest_mixture_of_other_formulas": [{"formula": "ClF5", "space_group": "Cmc2_1", "share_of_atoms": 0.5, "formation_energy_eV_per_atom": -0.665, "structure_is_from": "the Materials Project"}, {"formula": "CsH2F3", "space_group": "P2_12_12_1", "share_of_atoms": 0.5, "formation_energy_eV_per_atom": -2.204, "structure_is_from": "the Materials Project"}], "energy_above_that_mixture_meV_per_atom": 46}, "notes_on_the_results": {"notes": ["DFT reaches this structure both by itself and after a learned potential has taken the relaxation's first steps. No distortion of lower symmetry was looked for, except any that an order of spins or orbitals brings, so the crystal may be unstable against one.", "The crystal's relaxation moved far from the starting structure.", "No moments survive from a start with parallel spins.", "The band gap is direct, at the zone-boundary point k = (0.5, 0, 0.5). Here k is in the reciprocal axes of the conventional cell."]}, "run_times": {"relaxation_and_ground_state": ["The learned potential PET-MAD, first guess at the structure, which DFT may not use (12 atoms): 17 s on 4 vCPUs (AMD EPYC).", "r²SCAN single point, 2 runs (12 atoms, 60 k-points, spin-polarised): 17 to 18 s each on 4 vCPUs (Intel Xeon).", "r²SCAN single point (12 atoms, 196 k-points): 8 s on 16 vCPUs (Intel Xeon).", "r²SCAN relaxation, 4 runs (12 atoms): from 8 s (60 k-points, 2 steps) to 17 s (60 k-points, 15 steps) on 16 vCPUs (Intel Xeon), summing to 53 s.", "r²SCAN relaxation (12 atoms, 32 k-points, 2 steps): 9 s on 4 vCPUs (Intel Xeon).", "r²SCAN single point with band energies (12 atoms, 60 k-points, bands at 191 k-points): 14 s on 16 vCPUs (Intel Xeon).", "r²SCAN single point with band energies, 2 runs (12 atoms, 60 k-points): 13 s (bands at 15 k-points) and 16 s (bands at 39 k-points) on 4 vCPUs (Intel Xeon).", "Together these used 26 vCPU-minutes."]}}